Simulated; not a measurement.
{"property": "migration barrier of a dopant or an impurity", "host": "ZnO", "host_structure": "wurtzite", "guest": "Ca", "defect": "interstitial Ca", "charge": 2, "unpaired_electrons": 0, "choice_of_charge": "Only this charge was tried. It needn't be the stable one at a given Fermi level.", "definition": "The highest point of the lowest path that was found on which the guest can travel without end in at least one direction, counted from the defect's lowest form (a form is a relaxed local minimum), at a fixed charge and spin. As for diffusion in equilibrium, the path needn't pass through that form, though a guest that starts there has to get out of it first. The guest may take a host atom's site while that atom stays beside it (within 3.3 Å for the lowest form, unless the path has a lower one, and about 4.7 Å on the way, or 0.3 Å more in the larger cell). It leaves out the energy to form the defect, and any trapping at others.", "method": "Plane-wave PAW DFT in our DFT code, on the host's r²SCAN lattice, with the supercell fixed and all atoms free. Forms were relaxed from many starts and joined by climbing-image elastic bands, in r²SCAN at 420 eV, in 96 sites with one mean-value k-point. The search then went on from its low forms and hops in 300 sites with one mean-value k-point. In all it took 140 relaxations and 116 bands in r²SCAN. r²SCAN's barrier is from single points on the deciding structures, at 520 eV with 2×2×2 k-points. HSE06's adds to each of those the change from r²SCAN to HSE06 in the 96-site cell, where both relaxed the forms and the bands. HSE06 had no search of its own. The barrier has no spin polarisation. Single points at 420 eV, with the searches' k-points, then tested the lowest form and the highest saddle against r²SCAN's triplet and, if that lay under 2.5 eV above, against a start with opposite spins. Warnings about magnetism can come from those. A charged cell has a uniform background, and no correction, which would nearly cancel in a barrier. There is no zero-point, thermal, spin–orbit or added dispersion term.", "known_errors": "Against measured barriers of interstitials, r²SCAN missed 13 in covalent semiconductors, mostly silicon, by 0.11 eV on average (at worst 0.75 too low); 5 of H, Li and He in TiO₂, SnO₂ and In₂O₃ by 0.42 eV on average (at worst 1.15 too low); and 10 loosely measured ones, most in nitrides, by 0.43 eV on average (at worst 1.15 too low). HSE06 did about as well. None was of a halogen or in HfO₂, ZrO₂ or Al₂O₃, and a measured barrier can include trapping or be along a harder direction. The search can miss a lower form or path. A second one, with other random starts and twice the effort, moved 3 of 97 barriers by over 0.1 eV. VASP, on the same structures, came within 0.02 eV of 18 r²SCAN barriers of closed-shell defects in hosts with a gap, on average, and 0.11 at worst.", "doubts": ["Some of these results are doubtful; see the notes after them."], "migration_barrier_eV": {"r2SCAN": 0.43, "HSE06": 0.48}, "r2SCAN_barrier_is_for_travel": "within the (0 0 1) plane", "directions": {"about": "These are r²SCAN's as relaxed, and those by extent count from form A. Directions and planes are in the conventional cell, and stand for their equivalents, which together may span more dimensions than one path does. All but the lowest had a lighter search, and so are upper bounds.", "r2SCAN_barriers_by_extent_of_travel_eV": {"within the (0 0 1) plane": 0.43, "in all three dimensions": 0.89}, "if_it_never_rests_on_a_host_site": {"r2SCAN_barrier_eV": 0.8, "from_a_form_whose_r2SCAN_energy_is_eV": 0.06, "which_is": "Ca between the sites. Nearest to the guest are 5 O at 2.11 to 2.30 Å, 3 Zn at 2.61 to 2.62 Å and 1 O at 2.63 Å."}}, "path": {"about": "Structures and energies here are r²SCAN's as relaxed, before the final single points, and energies count from form A. A letter stands for all of a form's copies by symmetry, and a hop may be taken either way. Up to five of the lowest forms are listed, with those on the path. Other atoms than those named may lie well off their sites.", "forms": {"A": {"r2SCAN_energy_eV": 0.0, "is": "Ca on a site of Zn, with a displaced Zn atom 3.0 Å from it. Nearest to the guest are 4 O at 2.16 to 2.23 Å."}, "B": {"r2SCAN_energy_eV": 0.02, "is": "Ca 0.3 Å from a site of Zn, with a displaced Zn atom 2.8 Å from it. Nearest to the guest are 4 O at 2.14 to 2.27 Å."}, "C": {"r2SCAN_energy_eV": 0.06, "is": "Ca between the sites. Nearest to the guest are 5 O at 2.11 to 2.30 Å, 3 Zn at 2.61 to 2.62 Å and 1 O at 2.63 Å."}, "D": {"r2SCAN_energy_eV": 0.09, "is": "Ca 0.6 Å from a site of Zn, with a displaced Zn atom 2.6 Å from it. Nearest to the guest are 5 O at 2.10 to 2.59 Å."}, "E": {"r2SCAN_energy_eV": 0.1, "is": "Ca between the sites. Nearest to the guest are 6 O at 2.17 to 2.47 Å and 3 Zn at 2.62 to 2.70 Å."}}, "hops": [{"hop": 1, "between": ["B", "A"], "largest_moves": "Zn by 0.7 Å", "r2SCAN_energies_along_it_eV": [0.02, 0.04, 0.03, 0.01, 0.0]}, {"hop": 2, "between": ["C", "B"], "largest_moves": "Zn by 1.9 Å and Ca by 1.6 Å", "r2SCAN_energies_along_it_eV": [0.06, 0.3, 0.43, 0.43, 0.28, 0.09, 0.02], "is_the_highest": true}, {"hop": 3, "between": ["C", "E"], "largest_moves": "Zn by 0.8 Å", "r2SCAN_energies_along_it_eV": [0.06, 0.13, 0.14, 0.13, 0.1]}], "a_sequence_of_hops_that_repeats": [1, 2, 3, 3, 2, 1], "at_the_highest_saddle": "Nearest to the guest are 6 O at 2.14 to 2.65 Å and 1 Zn at 2.62 Å."}, "r2SCAN_as_relaxed_by_sites_in_the_supercell_eV": {"96": 0.32, "300": 0.43, "96, for the larger cell's form and saddle": 0.4}, "structures": {"about": "The cells are the host's r²SCAN ones. The atoms are those within 4.5 Å of the guest, in Å from it, as r²SCAN relaxed them. The saddle needn't lie beside the lowest form.", "space_group": "P6_3mc (186)", "conventional_cell_ang": [[3.235, 0.0, 0.0], [-1.618, 2.802, 0.0], [0.0, 0.0, 5.211]], "supercell_ang": [[0.0, 0.0, -15.634], [8.088, -14.008, 0.0], [-8.088, -14.008, 0.0]], "lowest_form": ["Ca 0.00 0.00 0.00", "O -1.72 -0.99 -0.83", "O 0.11 0.06 2.17", "O 1.89 -0.77 -0.89", "O 0.28 2.03 -0.89", "Zn 2.08 1.20 -1.83", "Zn -1.56 -0.90 2.60", "Zn -1.58 -2.81 -0.13", "Zn -3.22 0.04 -0.13", "Zn 1.78 -2.72 -0.15", "Zn -1.46 2.90 -0.15", "Zn 1.75 -0.89 2.65", "Zn 0.11 1.96 2.65", "O 0.10 0.06 -3.31", "Zn -1.60 -0.92 -2.77", "Zn 1.67 -1.07 -2.88", "Zn -0.09 1.98 -2.88", "Zn 3.51 -0.01 0.09", "Zn 1.75 3.04 0.09", "O -1.50 -2.72 1.85", "O -3.11 0.06 1.85", "O 1.74 -2.68 1.82", "O -1.45 2.84 1.82", "O 0.13 -3.61 -0.75", "O -3.06 1.92 -0.75", "O 3.29 1.90 -0.54", "O 3.36 0.05 2.00", "O 1.72 2.88 2.00", "Zn 0.13 -3.65 2.47", "Zn -3.10 1.93 2.47"], "highest_saddle": ["Ca 0.00 0.00 0.00", "O 1.09 0.68 1.71", "O 1.04 -1.39 -1.31", "O -0.70 1.71 -1.38", "O -0.44 -2.03 1.25", "O -2.02 0.69 1.23", "Zn -0.55 -2.45 -0.76", "O -2.05 -1.15 -1.23", "Zn -2.47 0.72 -0.74", "Zn 1.22 -1.26 2.20", "Zn -0.53 1.73 2.20", "Zn 1.11 1.91 -1.82", "Zn -2.12 -1.20 1.98", "Zn 2.71 -2.14 -0.64", "Zn 1.11 -1.17 -3.24", "O 2.89 1.75 -1.42", "Zn -0.66 3.59 -0.55", "O 2.74 -2.12 1.34", "Zn 2.76 1.62 2.03", "O -0.52 3.50 1.38", "O 1.09 0.81 -3.71", "Zn -0.76 1.66 -3.53", "Zn -2.14 -1.23 -3.25", "Zn -3.74 -2.14 -0.66", "O 1.12 -1.20 4.11", "Zn -0.49 -3.95 1.94", "Zn 4.34 0.64 -0.64", "O -0.51 -2.11 -3.87", "O -0.53 -4.21 -1.37", "O -0.53 1.64 4.11", "O -3.71 -2.11 1.32", "O -3.92 1.70 -1.35", "Zn -3.71 1.61 1.95"]}, "notes_on_the_results": {"doubts": ["In r²SCAN a form with the displaced host atom further from the guest, or the host further rearranged, lies up to 0.3 eV below the lowest compact form. It isn't the zero here, so the barrier may be too low by that much, or the defect may break up before it travels."]}, "warnings_in_any_run_including_those_set_aside": {"cutoff_below_recommended": "The cutoff of 420 eV is below the recommended 500 eV.", "neb_end_point": "The last end point is roughly 0.002 eV above its minimum, with a residual force of 0.0289 eV/Å, so the barrier from this end point is underestimated.", "barrier_in_doubt": "The path is highest at an end point, so it has no barrier, to the accuracy of force_tolerance.", "lost_moment": "An atom or the cell lost its initial magnetic moment."}, "run_times": ["a first look at one charge, with several r²SCAN relaxations side by side, in our DFT code (97 atoms): 209 s on 16 vCPUs (AMD EPYC).", "a stretch of the search, which is many r²SCAN relaxations and elastic bands, in our DFT code, 7 runs (97 to 301 atoms): 1,397 to 7,095 s each on 16 vCPUs (AMD EPYC).", "r²SCAN single point, in our DFT code, 2 runs (97 atoms): 21 s each on 16 vCPUs (AMD EPYC).", "r²SCAN single point, at the higher cutoff and on the finer mesh, in our DFT code, 6 runs (301 atoms): 440 to 517 s each on 16 vCPUs (AMD EPYC).", "relaxations in r²SCAN and then in HSE06, in our DFT code, 3 runs (97 atoms): 96 to 111 s each on 16 vCPUs (AMD EPYC).", "elastic bands in r²SCAN and then in HSE06, with their ends' relaxations, in our DFT code, 3 runs (97 atoms): 462 to 523 s each on 16 vCPUs (AMD EPYC).", "HSE06 single point, in our DFT code (97 atoms): 69 s on 16 vCPUs (AMD EPYC).", "r²SCAN single points that test a closed shell against spin-polarised states, in our DFT code (301 atoms): 998 s on 16 vCPUs (AMD EPYC).", "r²SCAN and HSE06 single points that test a closed shell against spin-polarised states, in our DFT code, 2 runs (97 atoms): 420 to 509 s each on 16 vCPUs (AMD EPYC)."]}